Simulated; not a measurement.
{"formula": "AgAuAl2Te4", "space_group": "I-42m", "property": "Pockels effect", "method": {"name": "r²SCAN perturbation theory for χ⁽²⁾, the Raman tensors and the Born charges, and r²SCAN+rVV10 finite displacements for the vibrations at Γ, in a clamped cell at 0 K and at low optical frequency", "program": "The DFT code, with our own scripts for combining those by Veithen, Gonze and Ghosez's formula", "known_error": "In our tests on three crystals whose gaps in r²SCAN are under 1.5 eV, CdSe's r was 0.9 times the measured one, GaAs's 1.4 times, and CuCl's had the wrong sign."}, "notes": ["r is in Voigt's notation, with x, y and z along a, b and c. Symmetry gives the entries that aren't listed, and all change sign in the inverted crystal.", "Each largest value is over all polarisations of the light and directions of the field. The field's sense, which isn't given, is the one that makes r positive, and its parts' signs follow that.", "A field E changes the refractive index n by −n³rE/2.", "The values leave out spin–orbit coupling.", "The remaining notes are on the crystal's structure and ground state.", "r²SCAN+rVV10 puts Cu's and Ag's filled d levels too high, so such a compound's gap is typically 0.6 to 1.1 eV too narrow, and can close.", "With spin–orbit coupling a gap in r²SCAN+rVV10 is usually too narrow, so it needn't be nearer the real one than the gap without."], "structure": {"cell": {"a": 6.105, "c": 12.846}, "sites": [["Ag", "2a", 0, 0, 0], ["Au", "2b", 0, 0, 0.5], ["Al", "4d", 0, 0.5, 0.25], ["Te", "8i", 0.2482, 0.2482, 0.3694]], "relaxed_in": "r²SCAN+rVV10", "starting_structure": "a calculated one from the Alexandria database"}, "values": {"largest_r_pm_per_V": 5.06, "largest_n3r_pm_per_V": 135, "largest_n3r_over_the_permittivity_along_the_field_pm_per_V": 11.8, "of_the_largest_r": {"light_polarised": "at θ = 52° from z and φ = 45° from x", "field": "at θ = 61° from z and φ = 45° from x", "electrons_part_pm_per_V": 3.35, "ions_part_pm_per_V": 1.71, "clamped_permittivity_along_the_field": 11.4, "vibrations_that_give_most": [{"frequency_cm-1": 27, "part_pm_per_V": 1.21, "kinetic_energy": "47% on Te, 40% on Au and 10% on Al"}, {"frequency_cm-1": 136, "part_pm_per_V": 0.36, "kinetic_energy": "58% on Te and 40% on Ag"}, {"frequency_cm-1": 274, "part_pm_per_V": -0.33, "kinetic_energy": "82% on Al and 18% on Te"}]}, "r_pm_per_V": {"r41": 4.57, "r63": 3.95}, "electrons_parts_pm_per_V": {"r41": 2.86, "r63": 3.07}, "ions_parts_pm_per_V": {"r41": 1.7, "r63": 0.88}, "refractive_indices_for_light_polarised": {"across c": 2.944, "along c": 3.049}}, "ground_state": {"method": "r²SCAN+rVV10", "program": "dft", "energy_above_hull_meV_per_atom": 53, "magnetic_order": "none"}, "notes_on_the_results": {"notes": ["The electrons' response keeps r²SCAN's own gap, which is about 0.8 eV on its k-mesh, though a mesh can miss the band edges. The cell is clamped, as above its acoustic resonances, so the part that a piezoelectric strain adds is left out.", "The product n³r is largest for about the same light and field as r.", "The ratio of n³r to the clamped permittivity along the field is largest for about the same light and field as r."]}, "run_times": {"this_property": ["r²SCAN DFPT Raman tensors and χ⁽²⁾ with their ground state (8 atoms, 4×4×4 k-mesh, 7×7×7 k-mesh for the density and further k-points of its own for the field's response): 16 min on 16 vCPUs (Intel Xeon).", "r²SCAN+rVV10 finite-difference Γ-point phonons with their ground state (8 atoms, 144 k-points): 1.9 min on 16 vCPUs (Intel Xeon).", "r²SCAN DFPT permittivity and Born charges with their ground state (8 atoms, 144 k-points, further k-points of its own for the field's response): 22 s on 16 vCPUs (AMD EPYC).", "Together these used 4.9 vCPU-hours."]}}